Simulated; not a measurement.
{"formula": "Tl6AtBr5", "space_group": "C2/m", "property": "refractive index and optical absorption", "method": {"name": "r²SCAN+rVV10 by independent particles, moved to HSE06's gap, without excitons, local fields, phonons or spin–orbit coupling", "program": "dft", "known_error": "In our tests on 54 crystals with direct gaps over 1.2 eV, it missed the refractive index measured below the gap by 3% on average, while Abbe numbers were about a quarter too high, and absorption near the edge was often only half the measured."}, "notes": ["The onsets share the error of HSE06's gap. In our tests on ten halides of Tl or Pb, HSE06 without spin–orbit coupling missed the measured gap by 0.3 eV on average, either way.", "In our tests on five halides of Tl or Pb, HSE06's gap with the coupling was 0.4 to 1.0 eV narrower than the measured one.", "The remaining notes are on the crystal's structure and ground state.", "Nearly all the compounds of At from which the hull is built are copies of like elements' compounds, so a missing competing phase is likelier than usual.", "Spin–orbit coupling, left out unless a result names it, is strong in At. In our r²SCAN tests it raised four astatides' formation energies by 0.2 eV per At atom, lowered KAtF₄'s by as much, and narrowed the astatides' gaps by up to 0.9 eV.", "Without spin–orbit coupling, the gap in r²SCAN+rVV10 of a halide of Tl or Pb is typically about 10% too narrow.", "With spin–orbit coupling a gap in r²SCAN+rVV10 is usually too narrow, so it needn't be nearer the real one than the gap without."], "caution": "Some of these results are doubtful; see the notes after them.", "values": {"refractive_index_at_long_wavelengths": 2.29, "electronic_permittivity": 5.24, "refractive_index_at_589_nm": 2.46, "refractive_index_at_589_nm_by_polarisation": {"at 38° from a": 2.45, "at 18° from c": 2.46, "along b": 2.47}, "birefringence_at_long_wavelengths": 0.018, "birefringence_at_589_nm": 0.019, "abbe_number": null, "onset_of_direct_absorption_at_1_per_μm_eV": 2.6, "onset_above_band_gap_eV": 0.08, "onset_of_direct_absorption_at_10_per_μm_eV": 3.43, "direct_absorption_at_589_nm_per_μm": 0, "efficiency_of_an_ideal_solar_cell_0.5_μm_thick_by_direct_absorption_percent": 10.2}, "structure": {"cell": {"a": 8.089, "b": 14.335, "c": 8.188, "beta": 110.3}, "sites": [["Tl", "4i", 0.2696, 0, 0.7511], ["Tl", "8j", 0.2367, 0.3258, 0.7376], ["At", "2a", 0, 0, 0], ["Br", "2d", 0, 0.5, 0.5], ["Br", "4g", 0, 0.3257, 0], ["Br", "4h", 0, 0.1539, 0.5]], "relaxed_in": "r²SCAN+rVV10", "starting_structure": "a guess, made by putting other elements into another crystal's structure, with its cell estimated from like compounds, by learned potentials and a fit to DFT's volumes"}, "ground_state": {"method": "r²SCAN+rVV10", "program": "dft", "energy_above_hull_meV_per_atom": 36, "magnetic_order": "none"}, "notes_on_the_results": {"notes": ["Every transition is moved up by 0.38 eV, which makes the least direct gap 2.52 eV, as in HSE06. That is also its band gap.", "The transition across r²SCAN+rVV10's least direct gap, at Γ, is allowed: its Kane energy 2|p|²/m is 1.19 eV, as a mean over polarisations.", "The polarisations' onsets lie close together: their spread, from where one reaches 1 per μm to where all do, is 0.06 eV.", "Up to 10 eV, the mean ε₂, smoothed by 0.1 eV, has peaks of 11 at 5.2 eV and 2.9 at 8.5 eV.", "The mean index rises by 0.1961 from 656 to 486 nm, for an Abbe number of 7.4, which doesn't count, since the crystal absorbs at or near those wavelengths.", "Sunlight (AM1.5G) offers 6.0 mA/cm² above the band gap of 2.52 eV, of which a film 500 nm thick on a mirror, with no reflection at its front, absorbs 5.0. With only the radiative loss of a perfect absorber with that gap, a film's efficiency would be 10.2%.", "Spin–orbit coupling, which is left out, narrows the least direct gap by 0.45 eV, and may move the onsets by as much. The absorption at 589 nm could then be much stronger. A solar cell's efficiency could be far from this one."]}, "run_times": {"this_property": ["HSE06 single point with band energies (12 atoms, 3×3×3 k-mesh, bands at 3 k-points): 40 s on 16 vCPUs (Intel Xeon).", "r²SCAN+rVV10 single point with independent-particle optics, 2 runs (12 atoms, 36 k-points): 64 s (1 k-point for the optics, 26 empty bands) and 16 min (76 empty bands, k·p interpolation between the k-points) on 4 vCPUs (Intel Xeon).", "Together these used 77 vCPU-minutes."]}}